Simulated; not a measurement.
{"what": "Modifying a surface, as before an etch: added N, on bare Ru(10-10)", "coverage": "6 N atoms in the cell, which is 6.5 per nm², or 3/4 for each (1×1) cell of the unreconstructed face", "series": "The coverage changes, through 1, 2, 4, 6, 8, 12 and 16 in the cell.", "method": "Plane-wave PAW DFT in our DFT code, with a smooth cutoff centred on 570 eV, a shifted 3×4 mesh, a dipole correction, and Gaussian smearing of 0.2 eV, extrapolated to zero. Slabs and gases were relaxed in r²SCAN+rVV10. RPBE and rev-vdW-DF2 are single points on the r²SCAN+rVV10 structures and lattice, and of those only rev-vdW-DF2 has dispersion. The cell keeps the untreated lattice, so a modified layer can be strained. Energies have no zero-point, thermal or spin–orbit terms, and none is a barrier. Each slab's energy had a search for lower electronic states, spin-polarised ones included. Each gas is the lowest of a few shapes, in each functional's own lowest spin, which needn't be the measured ground state.", "starting_surface": "Ru₆₄, over 91.7 Å². The slab was cut from the bulk crystal, with 8 atomic layers. The lowest 2 are held at the bulk's places.", "search": "Basin hopping with short anneals, on the learned potentials PET-MAD-XS and PET-MAD-S (1.6), which have no spin, tried 7,856 structures, with the added atoms on the surface, in its bonds and beneath it. The lowest structures with other added elements were also tried here, first on a learned potential. The surface's own atoms could move, but none was added or lost. A structure didn't count if a molecule had come off, if two like added atoms had bonded, if one lay among the held atoms, or if it stood over 6 Å above the starting top. DFT calculated 16 of them and relaxed 12, with PET-MAD-S choosing the optimiser's steps. The lowest in this cell needn't be the real surface's form, nor one that it can reach.", "known_errors": "This kind's check against measurements passed for structures, and missed for energies and levels. In r²SCAN+rVV10, 25 bond lengths of adatoms on metals, Si and Ge were off by a mean 1.3% (0.03 Å), and the commonest site was right in all 30 layers, though for I on Ni(100) the lowest structure was a rebuilt one, and not the measured overlayer. It overbound H, O, Cl and I on metals by a mean 12% of the bond to the free atom (0.41 eV in 14 cases, against a mark of 8%), and by 28% in the four with a halogen. On those 14, rev-vdW-DF2 erred by 12% and RPBE by 5%. They take the lowest calculated coverage, which can be below the measured one. In r²SCAN+rVV10, eight changes of a work function, ionisation energy or electron affinity were off by a mean 38% (0.51 eV, against a mark of 25%), and 11 of 12 measured signs were right. The largest error was 87% (2.6 eV), for O on diamond, where the search found a rebuilt layer that the real surface needn't have. Against nine measured enthalpies of reactions among main-group gases, the bare electronic energies were off by a mean 2% (0.16 eV) in r²SCAN+rVV10, 8% in RPBE, 5% in rev-vdW-DF2 and 2% in HSE06. Against four of tungsten's fluorides, which also lack spin–orbit coupling, r²SCAN+rVV10 overbound by a mean 7% (0.9 eV). Removal energies haven't been checked against measurements, and aren't etch rates. They can jump by several eV between coverages, with how well the hole heals. Of about 1,600 whose remaining atoms another calculation also reached, a fifth were over 10% lower with the rest in its lowest known form. RPBE's removal energies can be far below the others'. In one test each on Si, TiN and HfO₂, relaxing the slabs in RPBE at its own volume raised them by 1, 5 and 19% (up to 0.65 eV), which closed under a fifth of that difference. A second search, twice as hard and from another seed, ended over 0.05 eV a cell above or below the first in 3 of 78 plain overlayers, and in 33 of 76 rebuilt layers. Those 33 differed by a median 3% of the mean reaction energy (0.04 eV), and four by over 10%. On the same structures and one k-point, VASP differed from our DFT code by a mean 0.7% in both 173 reaction energies (0.01 eV) and 100 removal energies (0.03 eV).", "doubts": ["Some of these results are doubtful; see the notes after them."], "lowest_structure_in_r²SCAN+rVV10": "The added atoms lie on the surface, and break none of its back bonds.", "reaction_energies_eV (negative is downhill)": [{"reaction": "1/2 N₂(g) → N(surface)", "mean_from_the_starting_surface": {"r²SCAN+rVV10": -0.73, "RPBE": -0.23, "rev-vdW-DF2": -0.68}, "methods_on_its_sign": "they agree", "mean_from_4_to_6_in_the_cell": {"r²SCAN+rVV10": -0.52, "RPBE": -0.01, "rev-vdW-DF2": -0.46}}, {"reaction": "N(g) → N(surface)", "mean_from_the_starting_surface": {"r²SCAN+rVV10": -5.52, "RPBE": -5.29, "rev-vdW-DF2": -5.84}, "methods_on_its_sign": "they agree"}, {"reaction": "NH₃(g) → N(surface) + 3/2 H₂(g)", "mean_from_the_starting_surface": {"r²SCAN+rVV10": 0.27, "RPBE": 0.58, "rev-vdW-DF2": 0.16}, "methods_on_its_sign": "they agree"}], "taking_off_an_atom": {"about": "The energy to take one atom of the surface into the gas, alone or with ligands from within 5 Å. PET-MAD-S ranked up to 12 unlike atoms that have enough within that reach, mostly with only their own and the nearest others, and DFT relaxed what the easiest of those left behind. That had no further search, so each value is an upper bound on its reaction's energy in this cell. A lone atom was taken from a modified site. Bonds and moves are net changes, since a like atom can drop into the hole. Only these products were tried.", "from_this_surface": [{"leaves_as": "Ru(g)", "its_unpaired_electrons_in_r²SCAN+rVV10": 4, "energy_eV": {"r²SCAN+rVV10": 7.82, "RPBE": 6.79, "rev-vdW-DF2": 8.25}, "methods_on_the_sign": "they agree", "bonds_cut": {"Ru–Ru": 10, "Ru–N": 1}, "atoms_tried": 12, "largest_move_of_the_rest_Å": 0.25, "doubts": ["Some of these results are doubtful; see the notes after them."], "notes_on_the_results": {"doubts": ["It's magnetic in r²SCAN+rVV10 (6.5 μB over all atoms) but hardly or not at all in RPBE, so that may be r²SCAN's known excess of magnetism.", "In r²SCAN+rVV10 the program warned of: unconfirmed state.", "In RPBE the program warned of: unconfirmed state.", "In rev-vdW-DF2 the program warned of: unconfirmed state."]}}], "from_the_starting_surface": [{"leaves_as": "Ru(g)", "its_unpaired_electrons_in_r²SCAN+rVV10": 4, "energy_eV": {"r²SCAN+rVV10": 7.91, "RPBE": 6.92, "rev-vdW-DF2": 8.22}, "methods_on_the_sign": "they agree", "bonds_cut": {"Ru–Ru": 8}, "atoms_tried": 3, "largest_move_of_the_rest_Å": 0.07, "doubts": ["Some of these results are doubtful; see the notes after them."], "notes_on_the_results": {"doubts": ["It's magnetic in r²SCAN+rVV10 (13.0 μB over all atoms) but hardly or not at all in RPBE, so that may be r²SCAN's known excess of magnetism.", "In r²SCAN+rVV10 the program warned of: unconfirmed state.", "In RPBE the program warned of: unconfirmed state.", "In rev-vdW-DF2 the program warned of: unconfirmed state."]}}]}, "the_modified_layer": {"about": "All in r²SCAN+rVV10, as means over each group. For the surface's own atoms, two numbers are the values before and after the modification. Bonds are judged by distance. A back bond joins two of the starting surface's atoms, other than H and terminal groups, and counts as broken once it's 25% longer or another atom has gone into it. ICOHP (more negative for a stronger covalent bond, and not a bond energy) and the bond order ICOBI come from our DFT code's own, still provisional projection, and compare only between bonds of the same elements. Bader's charges are left out where their basins are in doubt. Löwdin's depend on the projection, and show only trends.", "added_atoms": [{"atoms": "5 N, bonded to 3 Ru", "height_over_those_Å": 1.08, "Bader_charge_e": -0.86, "Löwdin_charge_e": -0.59, "N–Ru": {"length_Å": 1.927, "range_Å": [1.89, 1.97], "ICOHP_eV": -4.93, "ICOBI": 0.75}}, {"atoms": "1 N, bonded to 4 Ru", "height_over_those_Å": 1.03, "Bader_charge_e": -0.92, "Löwdin_charge_e": -0.68, "N–Ru": {"length_Å": 2.062, "range_Å": [1.94, 2.19], "ICOHP_eV": -3.59, "ICOBI": 0.55}}], "lowest_and_highest_added_atom_over_the_starting_top_Å": [0.76, 0.98], "mean_distance_to_the_nearest_like_added_atom_Å": {"N": 3.25}, "the_surface's_atoms": [{"atoms": "11 Ru, bonded to 1 N of the added atoms", "rise_Å": 0.04, "Bader_charge_e": [-0.04, 0.27], "change_of_Löwdin_charge_e": 0.21, "size_of_the_Hirshfeld_moment_μB": [0.27, 0.04], "back_bonds_an_atom": {"before": 9.3, "kept": 9.3}, "kept_back_bonds": {"to": "Ru", "length_Å": [2.637, 2.66], "ICOHP_eV": [-1.59, -1.41], "ICOBI": [0.352, 0.302]}}, {"atoms": "4 Ru, bonded to 2 N of the added atoms", "rise_Å": 0.13, "Bader_charge_e": [-0.04, 0.51], "change_of_Löwdin_charge_e": 0.38, "size_of_the_Hirshfeld_moment_μB": [0.75, 0.01], "back_bonds_an_atom": {"before": 8.0, "kept": 8.0}, "kept_back_bonds": {"to": "Ru", "length_Å": [2.627, 2.683], "ICOHP_eV": [-1.64, -1.25], "ICOBI": [0.386, 0.288]}}], "broken_back_bonds_in_the_cell": 0, "the_cell's_net_and_summed_absolute_moments_μB": {"before": [-0.0, 13.8], "after": [0.66, 6.9], "note": "5.9 of that last sum lies on the held atoms at the slab's back, and not in the modified layer."}}, "levels_eV": {"work_function_before_and_after": {"r²SCAN+rVV10": [4.86, 5.66], "RPBE": [4.57, 5.37], "rev-vdW-DF2": [5.01, 5.8]}, "its_change": {"r²SCAN+rVV10": 0.8, "RPBE": 0.8, "rev-vdW-DF2": 0.79}}, "other_structures": {"others_that_r²SCAN+rVV10_relaxed_to_within_0.01_to_0.2_eV_a_cell": 6}, "structure": {"about": "Relaxed in r²SCAN+rVV10, in Cartesian Å, and without its 32 deepest atoms.", "cell": [[10.788, 0.0, 0.0], [0.0, 8.504, 0.0], [0.0, 0.0, 27.0]], "added": ["N 1.27 0.14 10.62", "N 6.75 2.22 10.57", "N 1.33 4.15 10.57", "N 4.13 8.46 10.56", "N 9.41 6.43 10.54", "N 5.42 5.33 10.40"], "others": ["Ru 0.04 7.46 9.79", "Ru 5.33 3.23 9.76", "Ru 2.61 7.50 9.76", "Ru 5.45 7.39 9.75", "Ru 2.76 3.21 9.75", "Ru 8.21 3.11 9.73", "Ru 10.71 3.19 9.70", "Ru 8.05 7.45 9.69", "Ru 4.06 5.35 8.99", "Ru 6.73 1.09 8.98", "Ru 4.07 1.07 8.97", "Ru 6.74 5.24 8.97", "Ru 1.39 5.30 8.97", "Ru 9.37 5.28 8.96", "Ru 1.34 1.12 8.94", "Ru 9.43 1.07 8.93", "Ru 4.04 3.21 7.44", "Ru 6.75 7.43 7.43", "Ru 1.35 7.43 7.41", "Ru 9.44 3.19 7.39", "Ru 4.03 7.42 7.39", "Ru 9.44 7.44 7.38", "Ru 6.75 3.21 7.36", "Ru 1.35 3.18 7.36", "Ru 10.79 5.32 6.70", "Ru 5.39 1.06 6.68", "Ru 8.08 1.06 6.67", "Ru 2.71 1.05 6.66", "Ru 0.00 1.06 6.66", "Ru 5.39 5.32 6.62", "Ru 2.67 5.31 6.61", "Ru 8.12 5.32 6.60"]}, "notes_on_the_results": {"doubts": ["It's magnetic in r²SCAN+rVV10 (6.9 μB over all atoms) but hardly or not at all in RPBE, so that may be r²SCAN's known excess of magnetism.", "Of the starting surface: It's magnetic in r²SCAN+rVV10 (13.8 μB over all atoms) but hardly or not at all in RPBE, so that may be r²SCAN's known excess of magnetism."]}, "run_times": ["r²SCAN+rVV10 relaxation of the starting surface in our DFT code, with other functionals' single points (64 atoms): 5,924 s on 16 vCPUs (AMD EPYC).", "r²SCAN+rVV10 relaxations of a gas in our DFT code, with other functionals' single points, 5 runs (1 to 4 atoms): 29 to 407 s each on 8 vCPUs (AMD EPYC, Intel Xeon).", "relaxations with the treatment undone, on the learned potential PET-MAD-S (1.6): 16 s on 32 vCPUs (AMD EPYC).", "r²SCAN+rVV10 relaxations of the surfaces that products leave behind, in our DFT code, with other functionals' single points, 2 runs (63 to 69 atoms): 2,002 to 2,907 s each on 32 vCPUs (AMD EPYC).", "basin hopping on the learned potentials PET-MAD-XS and PET-MAD-S (1.6), 2 runs (70 atoms): 669 to 993 s each on 16 vCPUs (Intel Xeon).", "r²SCAN+rVV10 relaxations of a coverage's candidates in our DFT code, with other functionals' single points (70 atoms): 12,855 s on 32 vCPUs (AMD EPYC).", "relaxations with a learned potential, and not DFT (70 atoms): 2 s on one shared H100."]}